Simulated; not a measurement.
{"subject": "A step of wet etching: the Si–H bond of Si(GeH₃)₃–H, attacked in water by HF, with 3 further water molecules", "context": "The cluster is a free molecule that stands for one site of SiGe, with no lattice to hold it. The etchant is met in dilute HF. Clusters and etchants are crossed systematically, so this needn't be a workable etch, and one step's rate isn't a film's etch rate.", "cluster_smiles": "[GeH3][Si:1]([GeH3])([GeH3])[H:2]", "etchant_smiles": "[FH:3]", "numbered_atoms": "1 is the centre, 2 leaves it, and 3 or an atom like it attacks. Protons on N, O, S and halogens are free to move, so the names are of the starting forms.", "total_charge": 0, "method": {"search": "A learned potential (OrbMol-v2), with a correction for the solvent that we fitted to DFT, searched at random for the complexes, intermediates and saddles, with protons passing directly or by way of the other molecules. It kept only paths on which the named etchant breaks the named bond, though a water may bind the centre too, and which leave the cluster's other bonds whole. So an attack by another of the molecules, on another bond or on a capping group may be faster. Most of that search ran on a quicker network that we taught to copy the potential, which then refined the lowest. All structures are closed shells, so no path by way of radicals, or of the solid's own electrons and holes, was searched.", "structures_and_vibrations": "B3LYP-D4 in PySCF, in a C-PCM continuum of water with SMD's radii (but at least 2 Å for metals), then converged the lowest candidates, followed each saddle downhill to both its ends by relaxations in short steps, and gave the vibrations, by differences of its forces. Its basis is def2-SVP on H to F, and def2-TZVP on heavier atoms without the main groups' f functions, with diffuse functions on N, chalcogens and halogens. Every structure, vibration and energy here is from DFT or beyond. ", "energies": "Final energies are single points by PySCF, in the def2-TZVPD basis with density fitting, in SMD's continuum of water at 25 °C, with SMD18's radii for Br and I and at least 2 Å for each metal. Elements past Kr have def2's scalar-relativistic core potentials, and there is no other relativity, no spin–orbit coupling and no counterpoise correction. The second continuum is C-PCM, with 1.2 times the van der Waals radii (1.32 Å for H, and at least 2.4 Å for metals) and no surface tensions. The values in a vacuum are on the same structures. There most ions with two or more negative charges don't bind their last electrons, which only the basis holds in. CCSD(T) is a composite estimate of its basis limit in a vacuum, with ωB97M-V's solvation energy added: Hartree–Fock in quadruple zeta, MP2's correlation extrapolated from triple and quadruple zeta (both by PySCF), and Psi4's DLPNO-CCSD(T) less its local MP2 in triple zeta, with its normal cut-offs, but for a tight one on pairs and looser ones on triples. The bases are jun-cc-pV(n+d)Z for H, B to F and Al to Cl, cc-pwCVnZ for the d block, and aug-cc-pwCVnZ less its highest diffuse shell for the heavier p block, with core potentials from Cu on. The d block's outer cores and the heavier p block's d shells are correlated, and other cores are frozen. On 14 small reactions of ours, the local approximation was 0.014 eV (0.6% of their mean size) from canonical CCSD(T) on average, and at most 0.04 eV (3%), and bound every complex a little too weakly.", "charges_and_bond_orders": "Charges, Wiberg's bond orders (both in intrinsic atomic orbitals) and frontier levels are ωB97M-V's in SMD. Atoms are numbered by their lines in that point's own structure, and angles are in degrees.", "free_energies": "A free energy adds to each method's energy the zero-point and thermal terms of a rigid rotor and harmonic oscillator, with Grimme's free-rotor entropy for soft modes, at 1 mol/L. Each state is the lowest arrangement that was found for it, with no symmetry number or entropy of conformers, so values are for one bond. Changes of conformer and of hydrogen bonds, the moves of protons away from an intermediate's centre or within the reactants' and products' complexes, and a metal's uptake of water are all taken to be fast.", "barriers_and_rates": "The barrier is the largest rise in free energy along the path, from the separate reactants, their complex, or any intermediate that is reached before that rise's top. B3LYP-D4, with estimated thermal terms, judges which minima off the path are so reached. But where such a minimum seemed deep enough to raise the barrier, and its way in lay within about 30 kJ/mol of that top, ωB97M-V at 25 °C settles it for all methods. Every method's barrier is along the path that is lowest by ωB97M-V, which needn't be its own lowest. Rates are Eyring's, with no tunnelling or recrossing. The continuum is that of pure water at 25 °C at every temperature, which is a rough stand-in for a hot or concentrated bath, and its own entropy is counted in the energy. Bringing molecules together costs a gas's entropy here, so a barrier from the separate reactants probably grows too fast with temperature, by roughly 15 kJ/mol in 100 K, and these rates give no reliable activation energy."}, "known_errors": "These calculations missed their check against measurements, in every method. On 31 measured rates of molecules in water, ωB97M-V's barriers are 13 kJ/mol (17%) off on average, which is over a hundredfold in rate. It orders 49 of 53 clearly different pairs of molecules' rates rightly, but its differences are about as far off as the measured ones are large. Against 19 etch rates of Si, Ge and their compounds, each taken as one site's barrier, it's 27 kJ/mol (30%) off, and orders only 16 of 21 clear pairs rightly, so it doesn't predict selectivities. Its 22 activation energies are 30 kJ/mol (51%) too low on average. No molecule tested an oxidation, fluoride's attack on Si, or any bond of Si or Ge but Si–O, and nothing tested HfO₂, ZrO₂, a low-k film or any III–V compound but AlN. For Si–Si and Si–H bonds, ωB97M-V's barriers are 4 kJ/mol (5%) off on average against five etch rates of silicon, in baths with no oxidant. In our own tests, three new searches in place of the one, with an earlier and less thorough way of following them up, moved 102 barriers by 4 kJ/mol (6%) on average, 13 of them by over 10, and by at most 26. Converging and vibrating the structures again in a triple-zeta basis on every atom moved 21 smaller cases' barriers by 1.2 kJ/mol (1.4%) on average, and by at most 4. The forces leave out the grid's response. Adding it, on a finer grid, moved 34 structures' free energies by 0.3 kJ/mol on average (0.4% of a typical barrier), and by at most 3.", "separate_reactants": {"about": "The zero of every level is the cluster alone at 1 mol/L, and the etchant together with its waters at 1 mol/L, each in the continuum.", "cluster": {"centre": "Si2", "centre's_charge": 0.14, "centre's_neighbours": [{"atoms": "Si2–H8", "group": "H, which leaves", "length_ang": 1.49, "bond_order": 0.96, "charge": -0.1}, {"atoms": "Si2–Ge1", "group": "GeH₃", "length_ang": 2.39, "bond_order": 0.99, "charge": 0.24, "angle_from_the_leaving_atom": 109}, {"atoms": "Si2–Ge3", "group": "GeH₃", "length_ang": 2.391, "bond_order": 0.99, "charge": 0.24, "angle_from_the_leaving_atom": 109}, {"atoms": "Si2–Ge4", "group": "GeH₃", "length_ang": 2.39, "bond_order": 0.99, "charge": 0.24, "angle_from_the_leaving_atom": 109}], "highest_filled_eV": -9.488, "lowest_empty_eV": 1.269}, "etchant_with_its_waters": {"molecules": "HF + 3 H₂O", "highest_filled_eV": -11.694}}, "mechanism": "associative: the centre takes a new group, and the bond breaks afterwards", "lowest_path_found": [{"point": "the reactants' complex", "molecules": "Ge₃SiH₁₀ + HF + 3 H₂O", "free_energy_at_25_C_kJ_per_mol": {"ωB97M-V": 28.4, "PBE0-D3(BJ)": 27.0, "r²SCAN-D4": 28.5, "LC-ωPBE-D3(BJ)": 26.6, "ωB97M-V in C-PCM": 45.2}, "energy_without_thermal_terms_by_ωB97M-V_kJ_per_mol": -24.2, "centre": "Si2", "centre's_charge": 0.13, "centre's_neighbours": [{"atoms": "Si2–H5", "group": "H, which leaves", "length_ang": 1.487, "bond_order": 0.96, "charge": -0.1}, {"atoms": "Si2–Ge1", "group": "GeH₃", "length_ang": 2.393, "bond_order": 0.99, "charge": 0.24, "angle_from_the_leaving_atom": 109}, {"atoms": "Si2–Ge3", "group": "GeH₃", "length_ang": 2.39, "bond_order": 0.99, "charge": 0.25, "angle_from_the_leaving_atom": 109}, {"atoms": "Si2–Ge4", "group": "GeH₃", "length_ang": 2.391, "bond_order": 0.99, "charge": 0.24, "angle_from_the_leaving_atom": 109}]}, {"point": "saddle 1", "what": "Between the two ends of its descents, Si2–F6 forms, H19 moves from O8 to O7 and H23 moves from F6 to O8.", "unstable_mode_per_cm": "386i", "that_mode_mostly_changes": ["O8–H19", "O7–H19"], "free_energy_at_25_C_kJ_per_mol": {"ωB97M-V": 79.6, "PBE0-D3(BJ)": 78.4, "r²SCAN-D4": 74.6, "LC-ωPBE-D3(BJ)": 85.0, "ωB97M-V in C-PCM": 96.4}, "energy_without_thermal_terms_by_ωB97M-V_kJ_per_mol": 31.1, "note": "By ωB97M-V, with the thermal terms, it lies under a neighbouring minimum, and so is no barrier from that side.", "centre": "Si2", "centre's_charge": 0.45, "centre's_neighbours": [{"atoms": "Si2–H5", "group": "H, which leaves", "length_ang": 1.488, "bond_order": 0.91, "charge": -0.14}, {"atoms": "Si2–Ge1", "group": "GeH₃", "length_ang": 2.526, "bond_order": 0.78, "charge": 0.02, "angle_from_the_leaving_atom": 91}, {"atoms": "Si2–Ge3", "group": "GeH₃", "length_ang": 2.395, "bond_order": 0.96, "charge": 0.2, "angle_from_the_leaving_atom": 119}, {"atoms": "Si2–Ge4", "group": "GeH₃", "length_ang": 2.396, "bond_order": 0.96, "charge": 0.2, "angle_from_the_leaving_atom": 118}, {"atoms": "Si2–F6", "group": "F", "length_ang": 1.929, "bond_order": 0.26, "charge": -0.66, "hydrogen_bonds_accepted": 1, "angle_from_the_leaving_atom": 86}], "other_changing_bonds": [{"atoms": "F6–H23", "length_ang": 1.519, "bond_order": 0.15}, {"atoms": "O7–H19", "length_ang": 1.173, "bond_order": 0.45}, {"atoms": "O8–H19", "length_ang": 1.245, "bond_order": 0.39}], "other_imaginary_modes_counted_as_real_per_cm": ["88i"]}, {"point": "intermediate 1", "what": "an adduct", "molecules": "Ge₃SiH₁₀F⁻ + H₃O⁺ + 2 H₂O", "free_energy_at_25_C_kJ_per_mol": {"ωB97M-V": 85.4, "PBE0-D3(BJ)": 84.9, "r²SCAN-D4": 81.5, "LC-ωPBE-D3(BJ)": 92.5, "ωB97M-V in C-PCM": 104.1}, "energy_without_thermal_terms_by_ωB97M-V_kJ_per_mol": 29.5, "centre": "Si2", "centre's_charge": 0.48, "centre's_neighbours": [{"atoms": "Si2–H5", "group": "H, which leaves", "length_ang": 1.489, "bond_order": 0.91, "charge": -0.15}, {"atoms": "Si2–Ge1", "group": "GeH₃", "length_ang": 2.544, "bond_order": 0.76, "charge": 0.0, "angle_from_the_leaving_atom": 90}, {"atoms": "Si2–Ge3", "group": "GeH₃", "length_ang": 2.397, "bond_order": 0.95, "charge": 0.19, "angle_from_the_leaving_atom": 119}, {"atoms": "Si2–Ge4", "group": "GeH₃", "length_ang": 2.396, "bond_order": 0.95, "charge": 0.2, "angle_from_the_leaving_atom": 119}, {"atoms": "Si2–F6", "group": "F", "length_ang": 1.883, "bond_order": 0.29, "charge": -0.66, "hydrogen_bonds_accepted": 1, "angle_from_the_leaving_atom": 87}]}, {"point": "saddle 2", "what": "Between the two ends of its descents, Si2–H5 breaks and H21 moves from O7 to H5.", "unstable_mode_per_cm": "797i", "that_mode_mostly_changes": ["H5–H21", "O7–H21"], "free_energy_at_25_C_kJ_per_mol": {"ωB97M-V": 87.1, "PBE0-D3(BJ)": 80.6, "r²SCAN-D4": 73.7, "LC-ωPBE-D3(BJ)": 89.8, "ωB97M-V in C-PCM": 97.0}, "energy_without_thermal_terms_by_ωB97M-V_kJ_per_mol": 53.1, "centre": "Si2", "centre's_charge": 0.56, "centre's_neighbours": [{"atoms": "Si2–H5", "group": "H, which leaves", "length_ang": 1.824, "bond_order": 0.38, "charge": -0.31}, {"atoms": "Si2–Ge1", "group": "GeH₃", "length_ang": 2.392, "bond_order": 0.95, "charge": 0.21, "angle_from_the_leaving_atom": 84}, {"atoms": "Si2–Ge3", "group": "GeH₃", "length_ang": 2.392, "bond_order": 0.95, "charge": 0.22, "angle_from_the_leaving_atom": 83}, {"atoms": "Si2–Ge4", "group": "GeH₃", "length_ang": 2.389, "bond_order": 0.95, "charge": 0.21, "angle_from_the_leaving_atom": 80}, {"atoms": "Si2–F6", "group": "F", "length_ang": 1.734, "bond_order": 0.42, "charge": -0.66, "hydrogen_bonds_accepted": 0, "angle_from_the_leaving_atom": 178}], "other_changing_bonds": [{"atoms": "H5–H21", "length_ang": 1.082, "bond_order": 0.33}, {"atoms": "O7–H21", "length_ang": 1.151, "bond_order": 0.49}], "other_imaginary_modes_counted_as_real_per_cm": ["20i", "5i"]}, {"point": "the products' complex", "molecules": "Ge₃SiH₉F + H₂ + 3 H₂O", "free_energy_at_25_C_kJ_per_mol": {"ωB97M-V": -30.1, "PBE0-D3(BJ)": -10.1, "r²SCAN-D4": -19.8, "LC-ωPBE-D3(BJ)": -22.3, "ωB97M-V in C-PCM": -24.7}, "energy_without_thermal_terms_by_ωB97M-V_kJ_per_mol": -54.8, "centre": "Si2", "centre's_charge": 0.65, "centre's_neighbours": [{"atoms": "Si2–H5", "group": "H₂, which leaves", "length_ang": 3.63, "bond_order": 0, "charge": 0.01}, {"atoms": "Si2–Ge1", "group": "GeH₃", "length_ang": 2.397, "bond_order": 0.96, "charge": 0.22}, {"atoms": "Si2–Ge3", "group": "GeH₃", "length_ang": 2.398, "bond_order": 0.96, "charge": 0.23}, {"atoms": "Si2–Ge4", "group": "GeH₃", "length_ang": 2.398, "bond_order": 0.96, "charge": 0.22}, {"atoms": "Si2–F6", "group": "F", "length_ang": 1.67, "bond_order": 0.56, "charge": -0.61, "hydrogen_bonds_accepted": 0}]}], "barrier": {"at_25_C_kJ_per_mol": {"ωB97M-V": 87.1, "PBE0-D3(BJ)": 84.9, "r²SCAN-D4": 81.5, "LC-ωPBE-D3(BJ)": 92.5, "ωB97M-V in C-PCM": 104.1}, "range_over_the_methods_kJ_per_mol": 22.6, "that_range_as_percent_of_ωB97M-V's_barrier": 26, "by_ωB97M-V_it_runs": "from the separate reactants to saddle 2", "its_parts_by_ωB97M-V_kJ_per_mol": {"energy_in_a_vacuum": 83.3, "the_continuum": -30.3, "zero_point_energy": -10.4, "thermal_enthalpy": 4.5, "minus_T_times_entropy": 39.9}, "the_same_rise_by_the_structures'_B3LYP-D4_kJ_per_mol": 98.6}, "rates": [{"celsius": 25, "barrier_by_ωB97M-V_kJ_per_mol": 87.1, "log10_of_the_rate_per_second_with_1_mol_per_L_of_etchant": {"ωB97M-V": -2.5, "PBE0-D3(BJ)": -2.1, "r²SCAN-D4": -1.5, "LC-ωPBE-D3(BJ)": -3.4, "ωB97M-V in C-PCM": -5.4}, "log10_of_the_dilute_rate_constant_from_the_separate_reactants_by_ωB97M-V_L_per_mol_s": -2.5}, {"celsius": 80, "barrier_by_ωB97M-V_kJ_per_mol": 95.3, "log10_of_the_rate_per_second_with_1_mol_per_L_of_etchant": {"ωB97M-V": -1.2, "PBE0-D3(BJ)": -1.1, "r²SCAN-D4": -0.6, "LC-ωPBE-D3(BJ)": -2.2, "ωB97M-V in C-PCM": -3.9}}], "net_reaction": {"about": "That bond's reaction with the neutral reagent, between separate molecules in the continuum with no explicit water, each at 1 mol/L but for water, which is pure. Against eight measured equilibria, ωB97M-V's net reactions are 28 kJ/mol (109%) too favourable for the four in which HF replaces a borate's OH, and 6 (47%) off on average for the rest. Against the NBS tables (Wagman et al., J. Phys. Chem. Ref. Data 11, Suppl. 2, 1982), ωB97M-V in SMD hydrates a lone HF 14 kJ/mol (43%) too weakly, and a water 4 kJ/mol (16%) too strongly, which by itself makes the side with HF too high.", "smiles": "F + [GeH3][SiH]([GeH3])[GeH3] >> F[Si]([GeH3])([GeH3])[GeH3] + [H][H]", "free_energy_at_25_C_kJ_per_mol": {"ωB97M-V": -71.2, "PBE0-D3(BJ)": -61.1, "r²SCAN-D4": -76.3, "LC-ωPBE-D3(BJ)": -65.2, "CCSD(T)": -68.4, "ωB97M-V in C-PCM": -73.5}, "energy_without_thermal_terms_by_ωB97M-V_kJ_per_mol": -66.2}, "other_saddles_or_held_points": {"about": "These are the structures' own B3LYP-D4 energies, with no thermal terms, above the reactants' complex. None is on the paths above.", "list": [{"between": ["the reactants' complex", "the products' complex"], "is_a_saddle": true, "energy_kJ_per_mol": 93.1, "changing_bonds_ang": ["Si–H 1.75", "Si–F 1.78", "H–H 1.09", "O–H 1.15", "O–H 1.03", "O–H 1.54"]}]}, "starts_in_the_search": 10114, "series": ["Si–H, with H or GeH₃ on the centre, in which what changes is the number of GeH₃ groups on the centre", "Si–H, with OH or GeH₃ on the centre, in which what changes is the number of GeH₃ groups on the centre", "Si–H, with F or GeH₃ on the centre, in which what changes is the number of GeH₃ groups on the centre", "Si–H, with SiH₃ or GeH₃ on the centre, in which what changes is the number of GeH₃ groups on the centre", "M–H with three M′H₃ groups, in which what changes is the elements M and M′", "Si(GeH₃)₃–H with each etchant"], "structures_ang": {"the separate cluster": ["Ge -1.909 -0.690 0.993", "Si -0.333 0.466 -0.381", "Ge 1.278 1.575 0.994", "Ge 0.770 -1.084 -1.828", "H -2.629 0.277 1.957", "H -1.181 -1.755 1.840", "H -2.979 -1.405 0.141", "H -1.051 1.481 -1.202", "H 0.602 2.580 1.951", "H 2.040 0.540 1.848", "H 2.310 2.343 0.141", "H 1.814 -0.373 -2.716", "H 1.503 -2.151 -0.988", "H -0.236 -1.806 -2.750"], "the reactants' complex": ["Ge -0.303 0.746 -2.323", "Si 0.867 0.877 -0.240", "Ge 2.974 1.962 -0.551", "Ge -0.449 2.074 1.357", "H 1.101 -0.502 0.265", "F 0.505 -3.383 0.946", "O -2.474 -1.165 0.293", "O -0.919 -1.570 2.537", "O -0.820 -2.818 -0.995", "H 0.148 -0.493 -3.129", "H -0.033 2.001 -3.180", "H -1.826 0.640 -2.101", "H 2.751 3.395 -1.078", "H 3.849 1.207 -1.575", "H 3.761 2.056 0.774", "H 0.011 1.762 2.798", "H -1.942 1.699 1.240", "H -0.322 3.595 1.130", "H -0.368 -0.819 2.804", "H -1.464 -2.145 -0.631", "H -1.968 -1.179 1.142", "H -0.304 -2.191 2.096", "H -0.020 -3.155 0.098", "H -2.454 -0.241 -0.001", "H -0.301 -2.354 -1.672"], "saddle 1": ["Ge 0.881 -1.312 -2.891", "Si -0.908 -0.668 -1.228", "Ge 0.052 -2.067 0.463", "Ge -0.371 1.657 -1.438", "H -1.968 -1.234 -2.106", "F -2.347 -0.231 -0.020", "O 0.093 0.739 3.069", "O -2.000 1.276 1.983", "O 2.113 0.967 1.437", "H 1.021 -2.849 -3.153", "H 0.681 -0.741 -4.336", "H 2.350 -0.890 -2.557", "H -0.123 -3.556 0.071", "H 1.581 -1.842 0.574", "H -0.535 -1.913 1.888", "H 1.134 1.901 -1.151", "H -0.591 2.130 -2.896", "H -1.159 2.630 -0.526", "H -0.913 1.001 2.524", "H 0.054 -0.203 3.312", "H 0.869 0.832 2.420", "H -1.948 2.179 1.625", "H -2.144 0.672 1.185", "H 1.858 1.452 0.632", "H 2.320 0.071 1.119"], "intermediate 1": ["Ge 0.868 -1.300 -2.881", "Si -0.946 -0.667 -1.214", "Ge 0.052 -2.067 0.456", "Ge -0.389 1.652 -1.442", "H -1.977 -1.247 -2.120", "F -2.356 -0.248 -0.039", "O 0.119 0.709 3.067", "O -2.003 1.333 1.979", "O 2.083 0.973 1.452", "H 1.064 -2.841 -3.100", "H 0.641 -0.788 -4.345", "H 2.330 -0.823 -2.582", "H -0.122 -3.557 0.066", "H 1.581 -1.834 0.547", "H -0.513 -1.923 1.892", "H 1.095 1.902 -1.062", "H -0.506 2.099 -2.920", "H -1.227 2.649 -0.603", "H -0.807 0.991 2.574", "H 0.053 -0.243 3.267", "H 0.902 0.816 2.403", "H -1.926 2.221 1.593", "H -2.160 0.723 1.202", "H 1.781 1.387 0.623", "H 2.363 0.081 1.187"], "saddle 2": ["Ge -0.007 1.843 0.987", "Si -0.080 1.159 -1.304", "Ge 1.789 -0.044 -2.188", "Ge -2.220 0.841 -2.317", "H -0.524 -0.467 -0.607", "F 0.300 2.697 -2.008", "O -0.099 -1.961 0.997", "O -1.471 -1.076 3.064", "O 2.465 -1.637 1.492", "H 0.308 3.348 1.180", "H 1.056 1.052 1.784", "H -1.364 1.580 1.687", "H 2.545 0.718 -3.306", "H 2.843 -0.338 -1.090", "H 1.369 -1.414 -2.769", "H -2.668 1.997 -3.248", "H -3.315 0.681 -1.235", "H -2.240 -0.455 -3.163", "H 0.880 -1.848 1.223", "H -0.628 -1.648 1.798", "H -0.313 -1.194 0.167", "H -2.337 -1.505 3.161", "H -1.674 -0.146 2.862", "H 2.575 -0.942 2.161", "H 2.809 -1.240 0.672"], "the products' complex": ["Ge -1.809 1.081 0.104", "Si 0.576 1.308 0.024", "Ge 1.530 1.113 -2.168", "Ge 1.761 0.097 1.720", "H -0.618 2.422 3.266", "F 0.835 2.911 0.412", "O -1.051 -2.769 1.398", "O 0.121 -1.393 -0.660", "O -1.131 -1.505 -3.133", "H -2.443 2.439 0.483", "H -2.242 0.044 1.159", "H -2.382 0.651 -1.260", "H 2.505 2.288 -2.413", "H 0.442 1.170 -3.261", "H 2.313 -0.204 -2.336", "H 2.551 1.077 2.617", "H 0.796 -0.696 2.625", "H 2.764 -0.898 1.100", "H -0.709 -1.469 -2.243", "H -2.019 -2.714 1.354", "H -0.757 1.673 3.270", "H -0.316 -1.903 0.067", "H -0.815 -2.256 2.188", "H -0.893 -0.657 -3.538", "H 0.988 -1.812 -0.775"]}, "run_times": ["search by a learned potential (OrbMol-v2) plus a model of solvation (25 atoms): 1,020 s on 32 vCPUs (AMD EPYC).", "convergence of saddles, with the descents to their ends, by B3LYP-D4 in C-PCM water, in PySCF, 4 runs (25 atoms): 389 to 1,174 s each on 8 vCPUs (AMD EPYC, Intel Xeon).", "relaxation of the lowest candidates by B3LYP-D4 in C-PCM water, in PySCF, 4 runs (14 to 25 atoms): 53 to 501 s each on 8 vCPUs (AMD EPYC, Intel Xeon).", "vibrations by B3LYP-D4 in C-PCM water, in PySCF, 7 runs (14 to 25 atoms): 179 to 1,017 s each on 16 vCPUs (AMD EPYC, Intel Xeon).", "search by a learned potential (OrbMol-v2) plus a model of solvation, 3 runs (11 to 14 atoms): 29 to 238 s each on 16 vCPUs (AMD EPYC, Intel Xeon).", "relaxation of the lowest candidates by B3LYP-D4 in C-PCM water, in PySCF, 4 runs (2 to 14 atoms): 12 to 132 s each on 4 vCPUs (AMD EPYC).", "vibrations by B3LYP-D4 in C-PCM water, in PySCF, 3 runs (2 to 11 atoms): 4 to 113 s each on 4 vCPUs (AMD EPYC).", "search by a learned potential (OrbMol-v2) plus a model of solvation, 2 runs (2 atoms): 11 to 13 s each on 4 vCPUs (AMD EPYC).", "def2-TZVPD single points in PySCF, in four functionals in SMD water, and in ωB97M-V also in C-PCM and a vacuum, 10 runs (2 to 25 atoms): 5 to 874 s each on 4 vCPUs (AMD EPYC)."]}